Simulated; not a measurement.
{"formula": "NH4MnPO4·H2O", "space_group": "Pmn2_1", "property": "Bader charges", "method": {"name": "r²SCAN+U+rVV10 (U = 1.7 eV on Mn), with Bader's analysis of the density", "program": "our DFT code", "known_error": "In our tests on over 100 crystals, our DFT code's and VASP's mean charges of an element differed by 0.01 e in the median, and by about 0.3 e at most, in perchlorates, where our DFT code's match a calculation with all the electrons."}, "notes": ["Sites are numbered by element in the order of the structure's list, and are given only where an element's atoms differ by 0.05 e or more.", "A Bader charge is not an oxidation state: in a salt it's usually smaller, and in an alloy it also counts how the atoms share the space.", "Our own script averages the atoms' charges, and gives any maximum of the density on a bond between two like atoms of a non-metal or metalloid to those atoms.", "The remaining notes are on the crystal's structure and ground state.", "In our tests on oxides of divalent Mn or Ni, the gap in r²SCAN with a U was mostly too narrow, by up to 1.8 eV.", "r²SCAN+U+rVV10 can choose the wrong magnetic order, or give one to a crystal that really has none."], "values": {"mean_charges_e": {"N": -1.21, "H": 0.55, "Mn": 1.59, "P": 3.86, "O": -1.5}, "charges_of_unlike_sites_e": {"H1": 0.53, "H2": 0.53, "H3": 0.63, "H4": 0.48, "O1": -1.26, "O2": -1.57, "O3": -1.55, "O4": -1.57}, "mean_basin_volumes_Å3": {"N": 16.6, "H": 2.3, "Mn": 10.1, "P": 2.8, "O": 15.6}}, "structure": {"cell": {"a": 5.701, "b": 8.806, "c": 4.826}, "sites": [["N", "2a", 0, 0.0271, 0], ["H", "2a", 0, 0.9576, 0.1754], ["H", "2a", 0, 0.9623, 0.8184], ["H", "4b", 0.1358, 0.3013, 0.566], ["H", "4b", 0.1487, 0.0929, 1.004], ["Mn", "2a", 0, 0.4753, 0.1212], ["P", "2a", 0, 0.7005, 0.5533], ["O", "2a", 0, 0.2885, 0.4448], ["O", "2a", 0, 0.6689, 0.8628], ["O", "2a", 0, 0.8728, 0.501], ["O", "4b", 0.2164, 0.6263, 0.4087]], "relaxed_in": "r²SCAN+U+rVV10 (U = 1.7 eV on Mn)", "starting_structure": "a measured one, of the deuterated compound, from the Crystallography Open Database"}, "ground_state": {"method": "r²SCAN+U+rVV10", "program": "our DFT code", "energy_above_hull_meV_per_atom": 0, "magnetic_order": "antiferromagnetic"}, "run_times": {"this_property": ["Our DFT code, r²SCAN+U+rVV10 single point with Bader charges (28 atoms, 180 k-points, spin-polarised): 49 s on 16 vCPUs (AMD EPYC)."]}}